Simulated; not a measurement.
{"formula": "La6NiGe2S14", "space_group": "P3", "property": "lattice thermal conductivity", "of": {"temperature_K": 600}, "method": {"name": "the phonons' Boltzmann equation with three-phonon, four-phonon and isotope scattering but none by spins, and wave-like tunnelling between branches, on forces from r²SCAN", "program": "The DFT code, phono3py 4.13 and FourPhonon 1.3, with our own scripts for the force constants", "known_error": "In our test of r²SCAN near 300 K on 7 crystals with such strongly damped phonons, it was typically a factor of 1.4 from the measured value, and mostly too low. None of those was a metal or a magnet, or held hydrogen."}, "notes": ["The crystal is taken as perfectly ordered, and any mixing of its elements on one kind of site, as in a solid solution, would usually lower the conductivity, and greatly if their masses differ widely.", "The conductivity is a mean over directions, for the perfect lattice as it is at 0 K, whether or not that survives to this temperature.", "The force constants were fitted to the forces in 92 randomly displaced supercells, with Born charges found by perturbation theory with PBEsol+U, on the crystal as relaxed in that, with a U of 6.2 eV on Ni.", "The forces are those of the ferromagnetic state that was calculated, at 0 K. Heat that the spins carry is left out, and so is their scattering of phonons. That scattering would lower the lattice's part, above all where the spins are disordered. In our test at 300 K, MnF₂, MnO and MnTe, and NiO and Fe₂O₃ with a U, came out at 0.7 to 1.4 times their measured conductivities, but Cr₂O₃ at 3.4 times.", "The strongest bonds set the cubic forces' share, which says little of a loosely held atom.", "The carriers' medians are weighted by the heat that each mode carries, and that of the free path needn't be the product of the other two. These medians follow whichever modes still carry the heat, so more scattering can raise them.", "Branches are counted from the lowest at each wavevector.", "The phonons' mesh has 275 wavevectors, and a listed mode's share of the heat is that of all its equivalent wavevectors together. The modes nearest Γ also stand for the longer waves that the mesh misses, so their shares, and those of the lowest frequencies, depend on the mesh.", "Tunnelling between branches is in the conductivity, and is left out of the shares of the heat and of the medians.", "An element's sites are numbered in the order in which the structure lists them.", "The heat capacity and the diffusivity too are the vibrations' alone.", "Wavevectors q are in the reciprocal axes of the conventional cell.", "The remaining notes are on the crystal's structure and ground state.", "r²SCAN can choose the wrong magnetic order, or give one to a crystal that really has none."], "caution": "Some of these results are doubtful; see the notes after them.", "structure": {"cell": {"a": 10.337, "c": 5.851}, "sites": [["La", "3d", 0.1253, 0.3553, 0], ["La", "3d", 0.3545, 0.2277, 0.5008], ["Ni", "1a", 0, 0, 0.2329], ["Ge", "1b", "1/3", "2/3", 0.5802], ["Ge", "1c", "2/3", "1/3", 0.0862], ["S", "1b", "1/3", "2/3", 0.2082], ["S", "1c", "2/3", "1/3", 0.7137], ["S", "3d", 0.0857, 0.2374, 0.4669], ["S", "3d", 0.1074, 0.5869, 0.7278], ["S", "3d", 0.2378, 0.155, 0.0029], ["S", "3d", 0.5226, 0.1071, 0.2328]], "relaxed_in": "r²SCAN", "starting_structure": "a guess, made by putting other elements into another crystal's structure, and relaxing or resizing it with learned potentials"}, "values": {"conductivity_W_per_m_K": 0.9, "conductivity_by_axis_W_per_m_K": {"a": 0.84, "b": 0.84, "c": 1.0}, "isotopically_pure_conductivity_W_per_m_K": 0.9, "conductivity_in_100_nm_grains_W_per_m_K": 0.75, "conductivity_by_axis_within_one_100_nm_grain_W_per_m_K": {"a": 0.71, "b": 0.71, "c": 0.83}, "frequency_below_which_heat_is_carried_in_100_nm_grains_cm-1": {"50%": 37, "90%": 73}, "percent_of_heat_by_the_lowest_three_branches_in_100_nm_grains": 82, "lattice_thermal_diffusivity_mm2_per_s": 0.52, "isochoric_heat_capacity_MJ_per_m3_K": 1.72, "heat_carriers": {"median_free_path_nm": 23, "median_speed_km_per_s": 2.5, "median_lifetime_ps": 6.7, "percent_of_heat_capacity_that_carries_half_the_heat": 0.31}, "frequency_below_which_heat_is_carried_cm-1": {"50%": 35, "90%": 66}, "percent_of_heat_by_frequency_cm-1": {"0 to 20": 11, "20 to 30": 25, "30 to 40": 25, "40 to 50": 19, "50 to 60": 7, "60 to 70": 4, "70 to 80": 2, "80 to 90": 1, "90 to 100": 1, "over 100": 4}, "percent_of_heat_by_branch": {"1": 27, "2": 32, "3": 27, "4": 3, "5": 1, "6": 1, "7 to 69": 8}, "modes_that_carry_the_most_heat": [{"branch": 3, "at": "q = (1/5, 0, 0)", "equivalent_wavevectors": 6, "frequency_cm-1": 35, "speed_km_per_s": 4.3, "lifetime_ps": 9.7, "percent_of_heat": 9.1}, {"branch": 2, "at": "q = (1/5, 0, 0)", "equivalent_wavevectors": 6, "frequency_cm-1": 21, "speed_km_per_s": 2.7, "lifetime_ps": 16, "percent_of_heat": 6.2}, {"branch": 3, "at": "q = (0, 0, 1/11)", "equivalent_wavevectors": 2, "frequency_cm-1": 23, "speed_km_per_s": 4.4, "lifetime_ps": 22, "percent_of_heat": 5.1}, {"branch": 3, "at": "q = (1/5, 0, 1/11)", "equivalent_wavevectors": 6, "frequency_cm-1": 44, "speed_km_per_s": 4.3, "lifetime_ps": 6.5, "percent_of_heat": 4.8}, {"branch": 1, "at": "q = (1/5, 0, 0)", "equivalent_wavevectors": 6, "frequency_cm-1": 20, "speed_km_per_s": 2.5, "lifetime_ps": 15, "percent_of_heat": 4.8}, {"branch": 2, "at": "q = (0, 1/5, 1/11)", "equivalent_wavevectors": 6, "frequency_cm-1": 25, "speed_km_per_s": 2.6, "lifetime_ps": 15, "percent_of_heat": 4.2}, {"branch": 3, "at": "q = (0, 1/5, 1/11)", "equivalent_wavevectors": 6, "frequency_cm-1": 43, "speed_km_per_s": 4.3, "lifetime_ps": 5.3, "percent_of_heat": 4.0}, {"branch": 1, "at": "q = (0, 1/5, 1/11)", "equivalent_wavevectors": 6, "frequency_cm-1": 23, "speed_km_per_s": 2.5, "lifetime_ps": 13, "percent_of_heat": 3.2}], "heat_capacity_weighted_anharmonic_linewidth_percent_of_frequency": 5.6, "cubic_forces_at_classical_thermal_displacements_percent_of_harmonic": 24, "four_phonon_percent_of_heat_carrying_phonons_scattering": 7, "tunnelling_percent_of_conductivity": 28}, "ground_state": {"method": "r²SCAN", "program": "dft", "energy_above_hull_meV_per_atom": 0, "magnetic_order": "ferromagnetic", "kind_of_order_is_decided_in_this_method": false}, "notes_on_the_results": {"notes": ["The conductivity would be 6% higher without four-phonon scattering, and unchanged in the relaxation-time approximation.", "Our own correction for the longest sound waves, which phono3py's mesh samples poorly, gives 15% of the conductivity.", "The grains' walls are taken to scatter every phonon. The conductivity in grains includes 0.25 W/(m K) of tunnelling, which was calculated again with the walls' scattering added to the modes' widths. The values by axis within one grain include tunnelling.", "Tunnelling isn't calculated again for the mean values without four-phonon scattering and with one isotope of each element, but is held at 0.25 W/(m K).", "By the fitted force constants, the lowest optical mode at Γ is 53 cm⁻¹, moving the atoms mostly perpendicular to c, with 84% of its kinetic energy on La (43% on La1 and 41% on La2) and 15% on S; and the lowest mode of the waves that double the cell, at M, is 41 cm⁻¹, moving the atoms mostly perpendicular to c, with 70% of its kinetic energy on La (40% on La2 and 31% on La1) and 21% on S. A mode can be low because its atoms are heavy, so these shares needn't show which atom is held most loosely.", "At 600 K its phonons are strongly damped. Heat then also shifts their frequencies, which is left out, and can change the value by a third or more.", "A separate calculation of its harmonic spectrum, by frozen waves, found no imaginary mode at its own wavevectors.", "The remaining notes are on the crystal's structure and ground state.", "The magnetic order is undecided, since the lowest states are too close to rank with confidence.", "The gap depends on the order: in r²SCAN and on the same k-points, another state, with opposed spins and no net moment, has a gap that is 0.11 eV wider.", "Without a U, the gap in r²SCAN of a compound with moments on an open d shell can be several times too narrow."]}, "run_times": {"this_property": ["Drawing of randomly displaced supercells: 2 s on 4 vCPUs (AMD EPYC).", "r²SCAN single point, 96 runs (spin-polarised): from 14 s (69 atoms, 3 k-points) to 7.0 min (115 atoms, 12 k-points) on 16 vCPUs, summing to 1.8 h.", "PBEsol+U single point (23 atoms, 24 k-points, spin-polarised): 44 s on 4 vCPUs (Intel Xeon).", "PBEsol+U single point (23 atoms, 112 k-points, spin-polarised): 36 s on 16 vCPUs (Intel Xeon).", "PBEsol+U relaxation (23 atoms, 24 k-points, spin-polarised, 6 steps): 17 s on 16 vCPUs (AMD EPYC).", "PBEsol+U single point with band energies, 3 runs (23 atoms, 112 k-points, spin-polarised): from 23 s (bands at 21 k-points) to 38 s (bands at 45 k-points) on 16 vCPUs (AMD EPYC), summing to 90 s.", "PBEsol+U DFPT permittivity and Born charges with their ground state (23 atoms, 36 k-points, further k-points of its own for the field's response, spin-polarised): 7.4 min on 16 vCPUs (Intel Xeon).", "phono3py and FourPhonon, phonon Boltzmann transport with three-phonon scattering and randomly sampled four-phonon processes, after a fit of force constants to given forces (23 atoms, 275 three-phonon q-points): 8.4 min on 16 vCPUs (Intel Xeon).", "Together these used 33 vCPU-hours."]}}